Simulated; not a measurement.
{"formula": "LiGaO2", "space_group": "Pna2_1", "property": "the elastic constants, and the bulk, shear and Young's moduli, in a hybrid", "method": {"name": "small strains in a hybrid, starting from the crystal as relaxed in r²SCAN0", "program": "dft", "run_in": "r²SCAN0", "as_run": ["The DFT code strained the relaxed crystal in r²SCAN0. Its stresses are corrected for a coarse k-mesh by runs of r²SCAN."], "in_general": "The crystal is strained slightly along each independent direction, in the hybrid that relaxed it and its own magnetic order. Each cell's atoms are relaxed on a coarse k-mesh, and r²SCAN's change of stress on a fine one corrects for that, except in a magnetic or correlated insulator, or where a strain nearly closes r²SCAN's gap. The moduli are Hill's means at 0 K. The DFT code relaxes the crystal and each strained cell's atoms, and gives the stresses. Our own scripts combine them and fit the constants."}, "notes": ["The DFT code strained the relaxed crystal in r²SCAN0. Its stresses are corrected for a coarse k-mesh by runs of r²SCAN."], "values": {"bulk_modulus_in_GPa": 100, "shear_modulus_in_GPa": 54, "Young's_modulus_in_GPa": 137}, "structure": {"cell": {"a": 5.367, "b": 6.311, "c": 4.971}, "sites": [["Li", "4a", 0.082, 0.1243, 0], ["Ga", "4a", 0.0833, 0.6261, -0.0043], ["O", "4a", 0.0697, 0.6126, 0.6261], ["O", "4a", 0.0913, 0.1382, 0.6043]], "relaxed_in": "r²SCAN0", "starting_structure": "a measured one from the Crystallography Open Database"}, "notes_on_the_results": {"notes": ["Elastic constants in GPa (atoms relaxed under strains of about 1%, x along a and y in the plane of a and b): C₁₁ = 193, C₁₂ = 76.2, C₁₃ = 59.8, C₂₂ = 157, C₂₃ = 57.7, C₃₃ = 169, C₄₄ = 57.0, C₅₅ = 48.1, C₆₆ = 57.2.", "A polycrystal, by Hill's mean: bulk modulus 100 GPa, shear modulus 53.8 GPa, Young's modulus 137 GPa, Poisson's ratio 0.27.", "Held at the hybrid's lattice and not its own, and with its atoms relaxed, r²SCAN gives a bulk modulus of 103 GPa and a shear modulus of 50.3 GPa."]}, "run_times": {"this_calculation": ["r²SCAN relaxation in a fixed cell for the elastic constants, 7 runs (16 atoms, 120 k-points): from 20 s (5 steps) to 39 s (6 steps) on 16 vCPUs, summing to 3.8 min.", "r²SCAN0 relaxation in a fixed cell for the elastic constants, 6 runs (16 atoms, 24 k-points, 3 steps): 60 s to 2.5 min each on 16 vCPUs, summing to 9.1 min.", "r²SCAN single point for the elastic constants, 12 runs (16 atoms): from 4 s (24 k-points) to 17 s (120 k-points) on 4 vCPUs, summing to 1.8 min.", "Together these used 3.6 vCPU-hours."]}}